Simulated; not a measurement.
{"formula": "Ba2PtGa3", "space_group": "Fmmm", "property": "plasma frequency and Fermi velocity", "method": {"name": "r²SCAN", "program": "The DFT code and BoltzTraP2 26.3.1", "known_error": "In our tests on 28 metals, its plasma frequencies missed the measured ones by 13% in the median and were mostly too high, most of all in the magnets Fe and FeSn, at 1.7 and 2.6 times the measured."}, "notes": ["BoltzTraP2 interpolated the bands from 6007 irreducible k-points. The sums over the Fermi surface are at 300 K, without spin–orbit coupling. The plasma frequency is Drude's, unscreened. All electrons are taken to have one mean free path λ, which isn't calculated. Correlations that make electrons heavier are left out."], "values": {"plasma_frequency_eV": 3.53, "rms_fermi_velocity_1e5_m_per_s": 4.84, "resistivity_times_mean_free_path_1e-16_ohm_m2": 22.0, "lowest_plasma_frequency_eV": 1.61, "highest_plasma_frequency_eV": 4.27, "resistivity_times_mean_free_path_along_best_axis_1e-16_ohm_m2": 15.8, "resistivity_times_mean_free_path_along_worst_axis_1e-16_ohm_m2": 60.5}, "structure": {"cell": {"a": 8.909, "b": 10.027, "c": 14.978}, "sites": [["Ba", "8f", 0.25, 0.25, 0.25], ["Ba", "8h", 0, 0.2313, 0], ["Pt", "8i", 0, 0, 0.163], ["Ga", "8i", 0, 0, 0.3308], ["Ga", "16n", 0.2459, 0, 0.4146]], "relaxed_in": "r²SCAN", "starting_structure": "a calculated one from the Alexandria database"}, "ground_state": {"method": "r²SCAN", "program": "dft", "energy_above_hull_meV_per_atom": 79, "magnetic_order": "none"}, "notes_on_the_results": {"notes": ["The plasma frequency is 4.27 eV along a, 4.07 along c and 1.61 along b, with a root mean square of 3.53. On their own k-mesh, these sums have 0.57 states per eV and atom at the Fermi level.", "The resistivity times λ is 15.8 × 10⁻¹⁶ Ω m² along a, 17.7 along c and 60.5 along b, with a harmonic mean of 22.0."]}, "run_times": {"this_property": ["r²SCAN single point with band energies, 15 runs (12 atoms, 147 k-points): from 11 s (bands at 48 k-points) to 2.4 min (bands at 1,502 k-points) on 16 vCPUs (Intel Xeon), summing to 20 min.", "BoltzTraP2, band interpolation and Boltzmann transport, 5 runs (12 atoms, 7 bands): from 2 s (48 irreducible k-points) to 32 s (2,178 irreducible k-points) on 4 vCPUs (AMD EPYC), summing to 51 s.", "BoltzTraP2, band interpolation and Boltzmann transport (12 atoms, 7 bands, 6,007 irreducible k-points): 1.9 min on 32 vCPUs (Intel Xeon).", "Together these used 6.3 vCPU-hours."]}}